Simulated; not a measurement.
{"material": "AlN with B on 25% of the cation sites, with the dopants filling whole columns along c, stress-free", "wanted": "its permittivity, stiffness and piezoelectric constants", "series": ["AlN with 12 B on cation sites, in a cell of 48 formula units, stress-free: the dopants' arrangement changes", "AlN with 12 X on cation sites, in a cell of 48 formula units, with the dopants filling whole columns along c, stress-free: the element X changes", "AlN with n B on cation sites, in a cell of 48 formula units, with the dopants filling whole columns along c, stress-free: the number n changes"], "method": "Plane-wave PAW DFT in our DFT code, at 0 K, in a neutral periodic cell of 48 formula units, Al36B12N48, with a smooth cutoff centred at 570 eV (510 in HSE06). Structures were searched with the learned potential PET-MAD, and relaxed on the forces of r²SCAN+rVV10. The cell's a and c are relaxed, and it keeps its hexagonal shape. Values in r²SCAN, PBEsol, LDA and HSE06 are each relaxed again in that functional, on its own lattice. Gaps are between the last filled and the first empty level on four k-points that include Γ, after a search for lower electronic states. Optical permittivities and Born charges are by perturbation theory, on k-points that our DFT code refines. The ions' harmonic response, the stiffness and the Berry phases are by finite differences on the k-point (¼, ¼, ¼), and in HSE06 on those four points.", "definitions": "Permittivities are relative and at fixed strain, stiffnesses are at fixed field, and piezoelectric constants are the proper ones. All are those of one domain, with no part from moving walls, hopping defects or a change of phase. Axis 3 is c, from a cation to the anion that it bonds along c, and the tensors are averaged about it. d33f = e33/C33 and e31f = e31 − e33·C13/C33 are a clamped film's, kt² = e33²/(e33² + ε₀·ε33·C33), and the sound speed is the longitudinal one at open circuit. The effective polar frequency is that at which one vibration with all the Born charges' strength would give the ions' part of the permittivity. The shifts are means along axis 3, for a field or a strain along it, and linearity is tested only there. Coordinations are Hoppe's effective ones.", "known_errors": ["Mean errors of r²SCAN+rVV10 against measurements at room temperature, with marks that were set beforehand: undoped wurtzites' stiffness, 5% on 15 values (mark 10%); undoped wurtzites' piezoelectric constants, 17% on 6 values (mark 20%); undoped wurtzites' static permittivity, 8% on 5 values (mark 15%); AlScN's stiffness, 5% on 14 values (mark 10%) and 8% on 6 changes with doping (mark 50%); AlScN's piezoelectric constants e, 10% on 11 values (mark 20%) and 22% on 2 changes with doping (mark 50%); AlScN's piezoelectric constants d, 13% on 7 values (mark 30%); d33 in wurtzite alloys other than AlScN, 57% on 4 values (mark 30%), which misses; their gain in d33, 37% on 6 changes with doping (mark 50%); AlN alloys' coupling, 36% on 7 values (mark 30%) and 65% on 2 changes with doping (mark 50%), which misses; AlN alloys' sound speed, 6% on 5 values (mark 7%) and 20% on 3 changes with doping (mark 50%); AlN alloys' static permittivity, 19% on 8 values (mark 20%); wurtzites' optical permittivity, 12% on 11 values (mark 10%) and 37% on 5 changes with doping (mark 50%), which misses.", "For AlN and its alloys alone, the sizes were off by these amounts: static permittivity −35 to +15% (9 values); constants e −13 to +24% (14 values); constants d −22 to +28% (9 values); coupling −4 to +94% (7 values); stiffness −16 to +14% (19 values); optical permittivity −6 to −3% (3 values).", "Most alloys' measured values are films' or resonators', and laboratories differ by up to about half, so that error may not all be the method's. Strained films, GaN's piezoelectric constants and hosts other than AlN, GaN and ZnO weren't checked against measurements.", "Against denser k-meshes, in three alloys, the semilocal permittivities, stiffnesses and e33 moved by 0.2% at most, and the shears' e by under 2%.", "In 8 polar cells VASP, along our DFT code's patterns of shifts, differed on average by 12.6% in the ions' part of ε33, 1.2% in e33 and 0.3% in C33.", "In 12 nitride alloys, the standard deviation between two or three quasi-random arrangements was 0 to 8% in e33, 1 to 12% in d33f and 0 to 5% in ε33."], "phases": {"wurtzite": {"static_permittivity_33": {"r²SCAN+rVV10": 9.87, "r²SCAN": 9.91, "PBEsol": 10.38, "LDA": 10.07, "HSE06": 9.7}, "static_permittivity_11": {"r²SCAN+rVV10": 8.88, "r²SCAN": 8.93, "PBEsol": 9.16, "LDA": 8.88, "HSE06": 8.62}, "optical_permittivity_33": {"r²SCAN+rVV10": 4.55, "r²SCAN": 4.54, "PBEsol": 4.93, "LDA": 4.83, "HSE06": 4.47}, "optical_permittivity_11": {"r²SCAN+rVV10": 4.39, "r²SCAN": 4.37, "PBEsol": 4.74, "LDA": 4.65, "HSE06": 4.31}, "e33_C_per_m2": {"r²SCAN+rVV10": 1.2, "r²SCAN": 1.12, "PBEsol": 1.46, "LDA": 1.54, "HSE06": 1.35}, "e31_C_per_m2": {"r²SCAN+rVV10": -0.46, "r²SCAN": -0.44, "PBEsol": -0.55, "LDA": -0.59, "HSE06": -0.5}, "e15_C_per_m2": {"r²SCAN+rVV10": -0.13, "r²SCAN": -0.11, "PBEsol": -0.21, "LDA": -0.23, "HSE06": -0.17}, "d33_pm_per_V": {"r²SCAN+rVV10": 4.2, "r²SCAN": 4.0, "PBEsol": 5.5, "LDA": 5.5, "HSE06": 4.7}, "d31_pm_per_V": {"r²SCAN+rVV10": -1.6, "r²SCAN": -1.6, "PBEsol": -2.1, "LDA": -2.2, "HSE06": -1.8}, "d15_pm_per_V": {"r²SCAN+rVV10": -0.9, "r²SCAN": -0.7, "PBEsol": -1.5, "LDA": -1.6, "HSE06": -1.1}, "d33f_pm_per_V": {"r²SCAN+rVV10": 3.13, "r²SCAN": 2.96, "PBEsol": 3.98, "LDA": 4.0, "HSE06": 3.44}, "e31f_C_per_m2": {"r²SCAN+rVV10": -0.87, "r²SCAN": -0.81, "PBEsol": -1.06, "LDA": -1.12, "HSE06": -0.96}, "thickness_coupling_kt2_percent": {"r²SCAN+rVV10": 4.1, "r²SCAN": 3.6, "PBEsol": 5.9, "LDA": 6.5, "HSE06": 5.1}, "C33_GPa": {"r²SCAN+rVV10": 384, "r²SCAN": 380, "PBEsol": 366, "LDA": 386, "HSE06": 391}, "C11_GPa": {"r²SCAN+rVV10": 457, "r²SCAN": 455, "PBEsol": 431, "LDA": 452, "HSE06": 461}, "C12_GPa": {"r²SCAN+rVV10": 155, "r²SCAN": 152, "PBEsol": 153, "LDA": 161, "HSE06": 158}, "C13_GPa": {"r²SCAN+rVV10": 129, "r²SCAN": 127, "PBEsol": 127, "LDA": 134, "HSE06": 132}, "C44_GPa": {"r²SCAN+rVV10": 146, "r²SCAN": 147, "PBEsol": 136, "LDA": 142, "HSE06": 148}, "sound_speed_along_c_km_per_s": {"r²SCAN+rVV10": 10.93, "r²SCAN": 10.86, "PBEsol": 10.8, "LDA": 10.99, "HSE06": 11.07}, "gap_eV": {"r²SCAN+rVV10": 5.1, "r²SCAN": 5.11, "PBEsol": 4.34, "LDA": 4.56, "HSE06": 5.86}, "lattice_constants_A": {"r²SCAN+rVV10": [2.979, 4.758], "r²SCAN": [2.982, 4.765], "PBEsol": [2.985, 4.758], "LDA": [2.963, 4.722], "HSE06": [2.977, 4.746]}, "what_explains_them_in_r²SCAN+rVV10": {"c_over_a": 1.597, "mean_u": 0.3827, "least_and_most_buckling_of_a_column_A": [0.43, 0.81], "volume_per_cation_site_A3": 18.28, "density_g_per_cm3": 3.355, "by_element": {"Al": {"coordination": 4.0, "bond_A": 1.872, "bader_charge_e": 2.5, "born_charge_11_33_e": [2.55, 2.76], "shift_against_N_pm_per_MV_per_cm": 0.21, "shift_against_N_pm_per_percent_of_strain": 1.0}, "B": {"coordination": 3.8, "bond_A": 1.633, "bader_charge_e": 2.2, "born_charge_11_33_e": [2.28, 2.23], "shift_against_N_pm_per_MV_per_cm": 0.18, "shift_against_N_pm_per_percent_of_strain": -0.34}, "N": {"coordination": 3.5, "bond_A": 1.777, "bader_charge_e": -2.42, "born_charge_11_33_e": [-2.48, -2.63]}}, "largest_shear_stress_that_the_held_shape_leaves_GPa": 0.9, "effective_polar_frequency_11_33_per_cm": [668, 645], "ions'_part_of_the_permittivity_33": {"linear": 5.32, "between fields of ±1 MV/cm": 5.32}, "with_the_ions_clamped": {"e33_C_per_m2": -0.46, "C33_GPa": 533}, "ions'_part_of_e33_C_per_m2": {"linear": 1.67, "between strains of ±0.5%": 1.67}}}}, "changes": {"from": "AlN with B on 25% of the cation sites, stress-free", "the wurtzite phase's static permittivity along c": {"r²SCAN+rVV10": -1.93, "r²SCAN": -1.65, "PBEsol": -2.16, "LDA": -2.91, "HSE06": -1.26, "methods_agree_on_the_sign": "yes"}, "the wurtzite phase's e33, in C/m²": {"r²SCAN+rVV10": 0.15, "r²SCAN": 0.12, "PBEsol": 0.29, "LDA": 0.38, "HSE06": 0.19, "methods_agree_on_the_sign": "yes"}, "the wurtzite phase's d33 with its plane clamped, in pm/V": {"r²SCAN+rVV10": 0.55, "r²SCAN": 0.49, "PBEsol": 0.91, "LDA": 1.08, "HSE06": 0.61, "methods_agree_on_the_sign": "yes"}, "the wurtzite phase's thickness coupling kt², in %": {"r²SCAN+rVV10": 1.6, "r²SCAN": 1.2, "PBEsol": 2.8, "LDA": 3.6, "HSE06": 1.8, "methods_agree_on_the_sign": "yes"}, "the wurtzite phase's C33, in GPa": {"r²SCAN+rVV10": -22, "r²SCAN": -24, "PBEsol": -16, "LDA": -13, "HSE06": -19, "methods_agree_on_the_sign": "yes"}}, "r²SCAN+rVV10_structure_of_the_wurtzite_phase": {"cell_A": [[8.937, 0.0, 0.0], [0.0, 10.319, 0.0], [0.0, 0.0, 9.516]], "fractional_positions": {"Al": "0.0064 0.9983 0.0004; 0.1745 0.2499 0.0013; 0.9968 0.1722 0.2513; 0.1774 0.4248 0.2481; 0.0064 0.9983 0.5004; 0.1745 0.2499 0.5013; 0.9968 0.1722 0.7513; 0.1774 0.4248 0.7481; 0.0016 0.4994 0.9995; 0.1815 0.7425 0.9977; 0.9951 0.6625 0.2497; 0.1779 0.9102 0.2491; 0.0016 0.4994 0.4995; 0.1815 0.7425 0.4977; 0.9951 0.6625 0.7497; 0.1779 0.9102 0.7491; 0.4910 0.2599 0.9997; 0.3379 0.1657 0.2498; 0.4910 0.2599 0.4997; 0.3379 0.1657 0.7498; 0.4946 0.7407 0.9983; 0.4957 0.9082 0.2499; 0.4946 0.7407 0.4983; 0.4957 0.9082 0.7499; 0.6563 0.0045 0.0012; 0.8320 0.2601 0.0015; 0.6619 0.1835 0.2518; 0.6563 0.0045 0.5012; 0.8320 0.2601 0.5015; 0.6619 0.1835 0.7518; 0.6588 0.5014 0.9972; 0.8243 0.7468 0.9996; 0.8247 0.9127 0.2513; 0.6588 0.5014 0.4972; 0.8243 0.7468 0.4996; 0.8247 0.9127 0.7513", "B": "0.3354 0.9964 0.0036; 0.4973 0.4294 0.2500; 0.3354 0.9964 0.5036; 0.4973 0.4294 0.7500; 0.3415 0.5028 0.9877; 0.3487 0.6510 0.2494; 0.3415 0.5028 0.4877; 0.3487 0.6510 0.7494; 0.8296 0.4213 0.2563; 0.8297 0.4213 0.7563; 0.6589 0.6559 0.2553; 0.6589 0.6559 0.7553", "N": "0.0007 0.9946 0.1971; 0.1696 0.2530 0.1961; 0.9997 0.1705 0.4467; 0.1897 0.4266 0.4490; 0.0007 0.9947 0.6971; 0.1696 0.2530 0.6961; 0.9997 0.1705 0.9467; 0.1896 0.4266 0.9490; 0.9817 0.4903 0.1972; 0.1920 0.7311 0.1964; 0.0017 0.6714 0.4456; 0.1889 0.9201 0.4476; 0.9817 0.4903 0.6972; 0.1920 0.7311 0.6964; 0.0017 0.6714 0.9456; 0.1889 0.9201 0.9476; 0.3372 0.9994 0.1708; 0.4951 0.2806 0.1968; 0.3364 0.1460 0.4469; 0.4806 0.4276 0.4236; 0.3372 0.9994 0.6708; 0.4951 0.2806 0.6968; 0.3364 0.1460 0.9469; 0.4806 0.4276 0.9236; 0.3557 0.5094 0.1795; 0.5014 0.7274 0.1999; 0.3375 0.6432 0.4222; 0.4795 0.9181 0.4482; 0.3557 0.5094 0.6795; 0.5014 0.7274 0.6999; 0.3376 0.6432 0.9223; 0.4795 0.9181 0.9482; 0.6600 0.0083 0.1971; 0.8307 0.2754 0.1977; 0.6622 0.1752 0.4465; 0.8312 0.4230 0.4220; 0.6600 0.0083 0.6971; 0.8307 0.2754 0.6977; 0.6622 0.1752 0.9465; 0.8312 0.4230 0.9220; 0.6627 0.5023 0.2025; 0.8069 0.7370 0.1960; 0.6621 0.6657 0.4206; 0.8292 0.9180 0.4464; 0.6628 0.5023 0.7025; 0.8069 0.7370 0.6960; 0.6621 0.6657 0.9206; 0.8292 0.9180 0.9464"}}, "run_times": ["one phase's search with PET-MAD, and its r²SCAN+rVV10 relaxations in our DFT code, 2 runs (96 atoms): 134 to 209 s each on 8 vCPUs (AMD EPYC).", "r²SCAN+rVV10 relaxations and responses to fields and strains, for 1 phase, in our DFT code (96 atoms): 674 s on 16 vCPUs (AMD EPYC).", "the phases relaxed again in r²SCAN, in our DFT code, with steps from PET-MAD (96 atoms): 45 s on 8 vCPUs (AMD EPYC).", "r²SCAN relaxations and responses to fields and strains, for 1 phase, in our DFT code (96 atoms): 531 s on 16 vCPUs (AMD EPYC).", "the phases relaxed again in PBEsol, in our DFT code, with steps from PET-MAD (96 atoms): 47 s on 8 vCPUs (AMD EPYC).", "PBEsol relaxations and responses to fields and strains, for 1 phase, in our DFT code (96 atoms): 249 s on 16 vCPUs (AMD EPYC).", "the phases relaxed again in LDA, in our DFT code, with steps from PET-MAD (96 atoms): 39 s on 8 vCPUs (AMD EPYC).", "LDA relaxations and responses to fields and strains, for 1 phase, in our DFT code (96 atoms): 347 s on 16 vCPUs (AMD EPYC).", "HSE06 relaxations and responses to fields and strains, for 1 phase, in our DFT code (96 atoms): 97 s on one H200."]}